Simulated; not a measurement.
{"formula": "RbNaPaS3", "space_group": "P2_1/m", "property": "refractive index and optical absorption", "method": {"name": "r²SCAN+rVV10 by independent particles, moved to HSE06's gap, without excitons, local fields, phonons or spin–orbit coupling", "program": "dft", "known_error": "In our test on PbTe, whose gap spin–orbit coupling nearly closes, this method falsely made it a solar cell of 28% efficiency."}, "notes": ["Spin–orbit coupling, which is left out, splits a partly filled f shell, and may change the gap and this spectrum markedly.", "The onsets share the error of HSE06's gap. We have no test on such magnets, and in our tests on four magnetic dioxides of actinides HSE06 missed the measured gap by 0.3 eV on average.", "Coordinates of k are in the reciprocal axes of the conventional cell.", "The remaining notes are on the crystal's structure and ground state.", "Few compounds of Pa have been made, so a missing competing phase is likelier than usual.", "A partly filled 5f shell has several states in r²SCAN, and a calculation can end in one that is up to 0.1 eV per atom above the lowest, with another gap and another ranking of the magnetic orders.", "r²SCAN puts the filled 5f levels of protactinium too high and the empty ones too low, so the real gap may be much wider than r²SCAN's.", "With spin–orbit coupling a gap in r²SCAN+rVV10 is usually too narrow, so it needn't be nearer the real one than the gap without.", "r²SCAN+rVV10 can choose the wrong magnetic order, or give one to a crystal that really has none."], "caution": "Some of these results are doubtful; see the notes after them.", "values": {"refractive_index_at_long_wavelengths": 2.12, "electronic_permittivity": 4.49, "refractive_index_at_589_nm": 2.23, "refractive_index_at_589_nm_by_polarisation": {"at 23° from c": 2.06, "at 26° from a": 2.28, "along b": 2.36}, "birefringence_at_long_wavelengths": 0.136, "birefringence_at_589_nm": 0.302, "abbe_number": null, "onset_of_direct_absorption_at_1_per_μm_eV": 2.01, "onset_above_band_gap_eV": 0.11, "onset_of_direct_absorption_at_10_per_μm_eV": 2.07, "direct_absorption_at_589_nm_per_μm": 11, "efficiency_of_an_ideal_solar_cell_0.5_μm_thick_by_direct_absorption_percent": 18.2}, "structure": {"cell": {"a": 7.892, "b": 4.156, "c": 9.823, "beta": 92.99}, "sites": [["Rb", "2e", 0.0746, 0.25, 0.1667], ["Na", "2e", 0.757, 0.25, 0.5021], ["Pa", "2e", 0.4185, 0.25, 0.8121], ["S", "2e", 0.1356, 0.25, 0.6639], ["S", "2e", 0.4403, 0.25, 0.3247], ["S", "2e", 0.6899, 0.25, 0.017]], "relaxed_in": "r²SCAN+rVV10", "starting_structure": "a calculated one from the Alexandria database"}, "ground_state": {"method": "r²SCAN+rVV10", "program": "dft", "energy_above_hull_meV_per_atom": 59, "magnetic_order": "ferromagnetic", "kind_of_order_is_decided_in_this_method": false}, "notes_on_the_results": {"notes": ["Spin–orbit coupling takes much of r²SCAN+rVV10's gap, so this spectrum, which lacks it, may be far from the real one.", "Every transition is moved up by 1.45 eV, which makes the least direct gap 2.01 eV, as in HSE06. The band gap in HSE06 is 1.90 eV, and without phonons nothing is absorbed between the two.", "The transition across r²SCAN+rVV10's least direct gap, at a point near k = (0.5, 0.43, −0.5), is weak: its Kane energy 2|p|²/m is 0.01 eV, as a mean over polarisations. No transition at that point up to 3.0 eV higher has a mean Kane energy of 1 eV. But absorption is strong just above that gap, so the transition across the least direct gap doesn't describe the edge.", "The polarisations' onsets lie close together: their spread, from where one reaches 1 per μm to where all do, is 0.02 eV.", "Up to 9 eV, the mean ε₂, smoothed by 0.1 eV, has peaks of 1.3 at 2.1 eV, 5.3 at 5.5 eV and 5.5 at 6.7 eV.", "Light of 589 nm lies above the direct gap, so the index there is the real part of a complex one, which we haven't tested and which can change fast with the wavelength. The mean index doesn't rise from 656 nm to 486, where it is 2.30 and 2.15, so it has no Abbe number.", "Sunlight (AM1.5G) offers 16.9 mA/cm² above the band gap of 1.90 eV, of which a film 500 nm thick on a mirror, with no reflection at its front, absorbs 12.4 by direct transitions. With only the radiative loss of a perfect absorber with that gap, a film's efficiency would be 18.2%. That is as uncertain as the absorption near the edge.", "The shift exceeds the gap that it corrects, so the strength of the absorption near the edge is uncertain. Where that absorption is strong, the index is uncertain too, even at long wavelengths. In a magnet one shift for all transitions is crude, and those within an ion's own shell, which colour many such crystals, are missing. With Pa, spin–orbit coupling could lower the edge by anything from almost nothing to about 1.2 eV, and no value from this spectrum is corrected for that. If p, d or f levels of Pa form a band edge, spin–orbit coupling mixes them, which can brighten a weak or forbidden transition, though not one that parity forbids. r²SCAN+rVV10 misplaces the f levels of Pa, so the transitions from or to them are unreliable.", "The remaining notes are on the crystal's structure and ground state.", "The crystal's relaxation moved far from the starting structure.", "The ground state's moments on protactinium are the spins alone, without the orbital moments that spin–orbit coupling brings. The real moments on protactinium, and their order, may be quite different, or they may vanish.", "The magnetic order is undecided, since the lowest states are too close to rank with confidence.", "The gap depends on the order: in r²SCAN+rVV10 and on the same k-points, another state, with opposed spins and no net moment, has a gap that is 0.07 eV wider.", "The magnetic order is in doubt, since the runs that ranked the orders may have filled the orbitals differently."]}, "run_times": {"this_property": ["HSE06 single point with band energies, 2 runs (12 atoms, 30 k-points, bands at 12 k-points, spin-polarised): 9.1 to 20 min each on 16 vCPUs (Intel Xeon).", "PBEsol+U single point, 2 runs (12 atoms, 8 k-points, spin-polarised): 21 s to 4.2 min each on 4 vCPUs (Intel Xeon).", "PBEsol+U search for the lowest filling of the orbitals (12 atoms, 8 k-points, spin-polarised, light settings): 4.8 min on 4 vCPUs (Intel Xeon).", "r²SCAN+rVV10 single point with independent-particle optics, 2 runs (12 atoms, 120 k-points, spin-polarised): 1.7 min (1 k-point for the optics, 43 empty bands) and 14 min (82 empty bands, k·p interpolation between the k-points) on 16 vCPUs (Intel Xeon).", "Together these used 13 vCPU-hours."]}}